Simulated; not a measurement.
{"formula": "Sc5Ru4Pt", "space_group": "P4/mmm", "property": "orbital make-up of the electronic states", "method": {"name": "r²SCAN, with Löwdin's projections of the states", "program": "our DFT code", "known_error": "In our tests on 61 crystals, our DFT code and VASP agreed within 0.05 eV on a centre and 1 point on a share nine times in ten, but another choice of orbitals often changes a share by 10 to 60% of itself, and typically moves a centre by 0.1 eV, or by 0.3 for an early metal's d and 0.7 for a metal's p."}, "notes": ["Our DFT code projects the states on free atoms' orbitals, made orthogonal by Löwdin's method, and our own script averages over energy, so counts and shares are approximate.", "A shell's centre is the mean energy of the middle 80% of its filled states, over all its element's atoms, and its marks are the means around their 10% and 90% points. Its count includes its share of the bonds, so a formally empty shell has one too.", "Energies are from the Fermi level, and states are counted down to −12 eV, or −17 for Sc 3d. A shell may have gaps between its marks, so its centre is a mean and needn't be a level. Weight in a distant band can pull a mark far out, and the centre too.", "Densities of states are of both spins, and are converged to about 5%, except beside narrow peaks and in dips. Those at the Fermi level are averaged over about 0.1 eV, so beside a steep edge they take in its tail.", "The rest of the states lies in shells that aren't named, such as most elements' outer s, or in no orbital, as between the atoms. Most metals' empty p shells aren't projected on, so their neighbours' counts and shares take in part of that weight.", "The d shell of Sc is wide enough to take in part of the neighbours' states, so its weight in the filled states and at the Fermi level can be too high.", "These states are calculated without spin–orbit coupling, which would split Pt 5d."], "structure": {"cell": {"a": 3.218, "c": 15.938}, "sites": [["Sc", "1a", 0, 0, 0], ["Sc", "2g", 0, 0, 0.1983], ["Sc", "2g", 0, 0, 0.3947], ["Ru", "2h", 0.5, 0.5, 0.1003], ["Ru", "2h", 0.5, 0.5, 0.3011], ["Pt", "1d", 0.5, 0.5, 0.5]], "relaxed_in": "r²SCAN", "starting_structure": "a calculated one from the Alexandria database"}, "values": {"filled_shells": {"Sc 3d": {"electrons_per_atom": 1.8, "centre_eV": -1.93, "lower_mark_eV": -3.8, "upper_mark_eV": -0.4}, "Ru 4d": {"electrons_per_atom": 7.6, "centre_eV": -1.68, "lower_mark_eV": -3.0, "upper_mark_eV": -0.5}, "Pt 5d": {"electrons_per_atom": 9.0, "centre_eV": -3.68, "lower_mark_eV": -4.7, "upper_mark_eV": -2.0}}, "states_at_the_fermi_level_per_eV_per_atom": 0.5, "mean_states_per_eV_per_atom_in_ranges_from_the_fermi_level": {"−1.5 to 0 eV": 1.27, "−0.3 to 0 eV": 0.81, "0 to 0.3 eV": 0.49, "0 to 1.5 eV": 0.32}, "shares_at_the_fermi_level_percent": {"Sc 3d": 37, "Ru 4d": 35, "Pt 5d": 3, "the rest": 25}, "states_at_the_fermi_level_per_eV_per_atom_of_its_element": {"Sc 3d": 0.37, "Ru 4d": 0.43, "Pt 5d": 0.14}}, "ground_state": {"method": "r²SCAN", "program": "our DFT code", "energy_above_hull_meV_per_atom": 17, "magnetic_order": "none"}, "notes_on_the_results": {"notes": ["Within 1.5 eV of the Fermi level the density of states, per eV and atom and averaged over about 0.1 eV, is highest (1.62) at −0.90 eV. Within 1.5 eV of the Fermi level it is lowest (0.23) at +1.10 eV."]}, "run_times": {"this_property": ["Our DFT code, r²SCAN single point with density of states (10 atoms, 363 k-points, 2,000-point k-mesh for the density of states): 16 s on 16 vCPUs (AMD EPYC)."]}}